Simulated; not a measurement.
{"formula": "Co2HfSi", "space_group": "Fm-3m", "property": "Bader charges", "method": {"name": "r²SCAN, with Bader's analysis of the density", "program": "our DFT code", "known_error": "In our tests on over 100 crystals, our DFT code's and VASP's mean charges of an element differed by 0.01 e in the median, and by about 0.3 e at most, in perchlorates, where our DFT code's match a calculation with all the electrons."}, "notes": ["A Bader charge is not an oxidation state: in a salt it's usually smaller, and in an alloy it also counts how the atoms share the space.", "Our own script averages the atoms' charges, and gives any maximum of the density on a bond between two like atoms of a non-metal or metalloid to those atoms.", "Electrons between the atoms, as in an electride, count as an atom's unless the density has a maximum there.", "The values leave out spin–orbit coupling.", "The remaining notes are on the crystal's structure and ground state.", "r²SCAN puts the magnetic metals Cr, Fe and Co too low in energy beside many of their compounds, so one that has been made can seem unstable, most of all where that element is among its competing phases.", "r²SCAN can give a metal moments that are too large, or that the real one lacks, and can choose the wrong order."], "structure": {"cell": {"a": 5.919}, "sites": [["Co", "8c", 0.25, 0.25, 0.25], ["Hf", "4a", 0, 0, 0], ["Si", "4b", 0.5, 0.5, 0.5]], "relaxed_in": "r²SCAN", "starting_structure": "a calculated one from the Alexandria database"}, "values": {"mean_charges_e": {"Co": -0.56, "Hf": 1.5, "Si": -0.38}, "mean_basin_volumes_Å3": {"Co": 12.7, "Hf": 11.9, "Si": 14.6}}, "ground_state": {"method": "r²SCAN", "program": "our DFT code", "energy_above_hull_meV_per_atom": 70, "magnetic_order": "ferromagnetic"}, "run_times": {"this_property": ["Our DFT code, r²SCAN single point with Bader charges (4 atoms, 16×16×16 k-mesh, spin-polarised): 54 s on 4 vCPUs (Intel Xeon)."]}}